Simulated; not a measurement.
{"formula": "ZrNi4Cd", "space_group": "F-43m", "property": "optical response and colour of a metal", "method": {"name": "r²SCAN", "program": "dft", "known_error": "In our tests on 21 metals, its reflectance near 633 nm missed the measured one by 4 percentage points in the median, but by 19 to 28 in copper, TiN and AuAl₂, and in an earlier test by 38 in VN."}, "notes": ["The spectrum is that of independent particles, without local fields or spin–orbit coupling. The free electrons' damping isn't calculated, but taken as 0.1 eV. The transitions between bands are smeared by 0.1 eV, and their lifetimes, which would smooth peaks and dips, are left out.", "A reflectance is a flat surface's at normal incidence, and the colour is that of its mirror reflection in daylight. They and ε are means over polarisations. The film is free-standing and has that mean ε, and the sunlight is AM1.5G. The sphere is far smaller than the wavelength, and a value for a range is a mean over photon energy. The dip is the lowest clear local minimum from 390 to 750 nm, and its place is only rough.", "The lowest plasmon is taken as the first energy at which ε₁ rises through zero with an ε₂ under 2, or under 5 if that zero is sharp. The strongest peak of energy loss can lie far higher. Over 8 eV ε₁ often grazes zero, so the plasmon can be many eV wide, and another zero could have counted. Its energy hasn't been tested against measurement."], "structure": {"cell": {"a": 6.833}, "sites": [["Zr", "4a", 0, 0, 0], ["Ni", "16e", 0.6245, 0.6245, 0.6245], ["Cd", "4c", 0.25, 0.25, 0.25]], "relaxed_in": "r²SCAN", "starting_structure": "a calculated one, made by putting other elements into a structure from the Materials Project or the Crystallography Open Database and relaxing it with the learned potential PET-OMat"}, "values": {"unscreened_plasma_energy_of_free_electrons_eV": 2.87, "lowest_plasmon_eV": 8.11, "interband_onset_eV": null, "reflectance_percent": {"450 nm": 48, "550 nm": 49, "633 nm": 62, "650 nm": 63}, "permittivity_at_633_nm": {"ε1": -8.2, "ε2": 18}, "dip_in_reflectance": {"wavelength_nm": 530, "reflectance_percent": 48}, "interband_ε2": {"0.5 eV": 122, "0.75 eV": 70, "1 eV": 44, "1.25 eV": 45, "1.5 eV": 36, "2 eV": 17, "3 eV": 16, "5 eV": 8.4}, "plasmonic_quality_−ε1/ε2_at_633_nm": 0.45, "colour_CIELAB": {"L*": 78, "a*": 8, "b*": 2, "C*": 8}, "sunlight_absorbed_by_an_opaque_piece_percent": 38, "daylight_through_a_10_nm_film_percent": 29, "absorption_of_a_small_sphere_in_water_um2_per_um3": {"400 to 700 nm": 16, "700 to 1350 nm": 3.9}, "mean_interband_ε2_from_800_to_2500_nm": 61}, "ground_state": {"method": "r²SCAN", "program": "dft", "energy_above_hull_meV_per_atom": 0, "magnetic_order": "none"}, "notes_on_the_results": {"notes": ["The mean ε₁ first rises through zero at 0.29 eV, but with an ε₂ of 114 that is too damped to count as a plasmon. The lowest zero that is sharp, or has little loss, is the plasmon at 8.11 eV.", "Up to 8 eV, the mean ε₂ of the transitions between bands has a local peak of 138 at 0.6 eV. It is already over 1 at 0.3 eV, the lowest energy that is looked at, so no onset is given. A clear window, in which it stays under 1 just above the plasmon, is looked for only where the plasmon lies under 5 eV.", "The absorption of a small sphere of it in water has no strong, clear peak between 0.5 and 5 eV, but rises to 64 μm² per μm³ by 5 eV. The sphere's plasmon needs ε₁ near −3.5 and a small ε₂."]}, "run_times": {"this_property": ["r²SCAN single point with independent-particle optics (6 atoms, 9×9×9 k-mesh, 104 bands, k·p interpolation between the k-points): 1.7 min on 4 vCPUs (Intel Xeon)."]}}